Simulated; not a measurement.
{"formula": "Ag3GeBr2F6", "space_group": "C2/m", "property": "magnetic ordering temperature, exchange couplings and magnons", "method": {"name": "r²SCAN linear response, with a classical Monte Carlo", "program": "The DFT code and UppASD 6.0.2"}, "notes": ["These values belong to the calculated collinear order, which may well not be the real one, and another order would have others.", "The spins are turned slightly, with all the electrons free to relax, and the energy is mapped on E = −Σ J e·e over pairs of unit vectors, so a positive J favours parallel spins.", "The Curie–Weiss temperature is much rougher than an ordering temperature, and can have the wrong sign where couplings compete.", "A coupling's neighbours are the number of such pairs that an atom of its first site has, on average.", "An element's sites are numbered as they come in the structure.", "The remaining notes are on the crystal's structure and ground state.", "Without a U, r²SCAN can turn an insulating oxide or halide with moments into a metal.", "r²SCAN can give a metal moments that are too large, or that the real one lacks, and can choose the wrong order."], "caution": "Some of these results are doubtful; see the notes after them.", "values": {"curie_temperature_K": 25, "mean_field_temperature_K": 32, "curie_weiss_temperature_K": 32, "model_keeps_the_order": true, "magnon_bandwidth_meV": 36, "spin_wave_stiffness_meV_Å2": 169, "exchange_stiffness_pJ_per_m": 0.24, "mean_spins_with_what_they_induce_μB": {"Ag1": 0.7}, "chief_couplings": [{"pair": "Ag1–Ag1", "distance_Å": 4.9, "neighbours": 2, "J_meV": 0.67}, {"pair": "Ag1–Ag1", "distance_Å": 6.33, "neighbours": 2, "J_meV": 0.93}, {"pair": "Ag1–Ag1", "distance_Å": 7.22, "neighbours": 4, "J_meV": 0.41}, {"pair": "Ag1–Ag1", "distance_Å": 8.01, "neighbours": 4, "J_meV": -0.14}, {"pair": "Ag1–Ag1", "distance_Å": 8.8, "neighbours": 4, "J_meV": 0.8}, {"pair": "Ag1–Ag1", "distance_Å": 12.28, "neighbours": 4, "J_meV": 0.19}]}, "structure": {"cell": {"a": 12.985, "b": 6.335, "c": 4.896, "beta": 88.8}, "sites": [["Ag", "2a", 0, 0, 0], ["Ag", "4f", 0.25, 0.25, 0.5], ["Ge", "2d", 0, 0.5, 0.5], ["Br", "4i", 0.1927, 0, 0.1152], ["F", "4i", 0.3854, 0, 0.7113], ["F", "8j", 0.0582, 0.295, 0.7058]], "relaxed_in": "r²SCAN", "starting_structure": "a calculated one from the Alexandria database"}, "ground_state": {"method": "r²SCAN", "program": "dft", "energy_above_hull_meV_per_atom": 5, "magnetic_order": "ferromagnetic", "kind_of_order_is_decided_in_this_method": false}, "notes_on_the_results": {"notes": ["No d or f shell in it has a moment of over 0.25 μB, so the model takes the atoms with the largest moments for its spins. Such moments needn't act as rigid spins, so its temperatures may be far off.", "An oxide or a halide without a gap is often a false metal, whose couplings can be far from the real crystal's.", "In this calculation it is a metal. The moment on Br (0.12 μB) counts as induced, and not as a spin. Induced moments are by Hirshfeld's partitioning. Divalent silver is like divalent copper, for which KCuF₃ came out over four times too warm, and it has hardly been tested here.", "All of one atom's couplings add up to: Ag1 +8.26 meV. The model fades them out between 12 and 24 Å, and each sum is of the faded ones, though the chief couplings are given whole.", "In the model this order is stable against every small turn, so no spiral, canting or other order lies lower.", "Moments this small change their size as they turn, which the model leaves out, so the temperatures may be wrong by a factor of two or more.", "The magnons are from linear spin-wave theory without anisotropy. Their stiffness is the geometric mean of three principal values that run from 67 to 470 meV Å². The higher magnons would be broadened by the electrons' spin flips. The model holds these small moments at a fixed size, so its magnons may be far off.", "The response is on a k-mesh of 512 points, with a smearing of 0.1 eV.", "A metal's distant couplings converge slowly. In our test on 142 metals of up to 16 atoms, by the force theorem, a k-mesh 1.5 times as fine, with the couplings faded out by 36 Å, changed the mean-field temperature by a median 1%. It changed those stiffnesses and magnon speeds that we would give as values by a median 3%, and one in ten by over 14%, and it reversed the order's stability against small turns in 9 of the metals.", "The remaining notes are on the crystal's structure and ground state.", "The magnetic order is undecided, since the lowest states are too close to rank with confidence.", "The ground state's Fermi level lies about 0.4 eV below a gap of about 2.3 eV, with 1 hole between them for every 12 atoms."]}, "run_times": {"this_property": ["r²SCAN single point (12 atoms, 90 k-points, spin-polarised, light settings): 14 s on 4 vCPUs (Intel Xeon).", "r²SCAN single point with exchange couplings (12 atoms, 512 k-points, spin-polarised): 18 min on 16 vCPUs (Intel Xeon).", "UppASD, classical Heisenberg Monte Carlo temperature scan with the model's ground state and spin waves (1 spin and 146 couplings per cell, supercells of some thousands of spins): 3.9 min on 2 vCPUs (Intel Xeon).", "Together these used 4.9 vCPU-hours."]}}